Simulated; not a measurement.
{"formula": "Mg3In2Al", "space_group": "Cmmm", "property": "plasma frequency and Fermi velocity", "method": {"name": "r²SCAN", "program": "The DFT code and BoltzTraP2 26.3.1", "known_error": "In our tests on 28 metals, its plasma frequencies missed the measured ones by 13% in the median and were mostly too high, most of all in the magnets Fe and FeSn, at 1.7 and 2.6 times the measured."}, "notes": ["BoltzTraP2 interpolated the bands from 1782 irreducible k-points. The sums over the Fermi surface are at 300 K, without spin–orbit coupling. The plasma frequency is Drude's, unscreened. All electrons are taken to have one mean free path λ, which isn't calculated. Correlations that make electrons heavier are left out."], "structure": {"cell": {"a": 4.429, "b": 13.299, "c": 4.354}, "sites": [["Mg", "2a", 0, 0, 0], ["Mg", "4i", 0, 0.3365, 0], ["In", "4j", 0, 0.161, 0.5], ["Al", "2c", 0.5, 0, 0.5]], "relaxed_in": "r²SCAN", "starting_structure": "a calculated one from the Alexandria database"}, "values": {"plasma_frequency_eV": 8.77, "rms_fermi_velocity_1e5_m_per_s": 13.2, "resistivity_times_mean_free_path_1e-16_ohm_m2": 8.82, "lowest_plasma_frequency_eV": 8.64, "highest_plasma_frequency_eV": 8.87, "resistivity_times_mean_free_path_along_best_axis_1e-16_ohm_m2": 8.6, "resistivity_times_mean_free_path_along_worst_axis_1e-16_ohm_m2": 9.05}, "ground_state": {"method": "r²SCAN", "program": "dft", "energy_above_hull_meV_per_atom": 36, "magnetic_order": "none"}, "notes_on_the_results": {"notes": ["The plasma frequency is 8.87 eV along a, 8.79 along b and 8.64 along c, with a root mean square of 8.77. On their own k-mesh, these sums have 0.36 states per eV and atom at the Fermi level.", "The resistivity times λ is 8.60 × 10⁻¹⁶ Ω m² along a, 8.82 along b and 9.05 along c, with a harmonic mean of 8.82."]}, "run_times": {"this_property": ["r²SCAN single point with band energies (6 atoms, 324 k-points, bands at 116 k-points): 12 s on 4 vCPUs (AMD EPYC).", "r²SCAN single point with band energies, 6 runs (6 atoms, 324 k-points): from 6 s (bands at 264 k-points) to 22 s (bands at 1,782 k-points) on 16 vCPUs (AMD EPYC), summing to 59 s.", "BoltzTraP2, band interpolation and Boltzmann transport, 4 runs (6 atoms, 5 bands): from 10 s (264 irreducible k-points) to 21 s (1,782 irreducible k-points) on 4 vCPUs, summing to 54 s.", "Together these used 20 vCPU-minutes."]}}